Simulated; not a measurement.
{"formula": "K3Ca2OsO6", "space_group": "C2/m", "property": "relaxed structure and formation energy", "method": {"name": "r²SCAN", "program": "dft", "known_error": "On oxides and halides in our tests, it missed measured formation enthalpies by 0.07 eV per atom and volumes by 1% on average. Its competing phases and elements may have used any of our builds. Put on one zero, their energies agreed within 0.13 meV per atom in nine of ten, but about one magnetic run in fifty ended in another state."}, "notes": ["A learned potential took the relaxation's first steps, and DFT finished it. No distortion of lower symmetry was looked for, except any that an order of spins or orbitals brings, so the crystal may be unstable against one.", "The values with spin–orbit coupling rest on a further run, with no atom moved and the spins started along c. All the others leave it out.", "The hull is built from a list of measured and predicted phases of these elements, in the same method. Most of those were relaxed by a learned potential and then loosely by DFT, which in a few left the potential's cell as it was.", "In our tests the cohesive energies of 22 transition metals missed by 0.4 eV per atom on average, and a compound carries its elements' errors in proportion.", "A label such as K1 counts that element's sites, in the structure's order.", "The formation energy is relative to bcc K, fcc Ca, hcp Os and O₂ molecules.", "Our list of phases has no other structure of this formula, so none was compared.", "Its gap is called direct or indirect in the zone of the magnetic cell, which is twice as large as the crystal's primitive cell and folds its bands.", "With spin–orbit coupling a gap in r²SCAN is usually too narrow, so it needn't be nearer the real one than the gap without.", "The magnetic orders were compared without spin–orbit coupling, which is strong on Os, and can change which is lowest.", "r²SCAN can choose the wrong magnetic order, or give one to a crystal that really has none."], "caution": "Some of these results are doubtful; see the notes after them.", "structure": {"cell": {"a": 5.797, "b": 10.031, "c": 6.369, "beta": 107.77}, "sites": [["K", "2a", 0, 0, 0], ["K", "4g", 0, 0.331, 0], ["Ca", "4h", 0, 0.1665, 0.5], ["Os", "2d", 0, 0.5, 0.5], ["O", "4i", 0.2734, 0, 0.685], ["O", "8j", 0.2064, 0.3553, 0.6843]], "relaxed_in": "r²SCAN", "before_relaxation": {"source": "a calculated one from the Alexandria database", "space_group": "C2/m", "cell": {"a": 5.869, "b": 10.156, "c": 6.438, "beta": 107.82}, "sites": [["K", "2a", 0, 0, 0], ["K", "4g", 0, 0.3326, 0], ["Ca", "4h", 0, 0.1666, 0.5], ["Os", "2d", 0, 0.5, 0.5], ["O", "4i", 0.2724, 0, 0.6844], ["O", "8j", 0.2067, 0.3551, 0.6844]]}}, "values": {"formation_energy_eV_per_atom": -2.102, "energy_above_hull_meV_per_atom": 0, "cohesive_energy_eV_per_atom": 4.76, "band_gap_eV": 1.7, "gap_is_direct": false, "least_direct_gap_eV": 1.72, "density_g_per_cm3": 4.55, "volume_Å3_per_atom": 14.7, "magnetic_order": "antiferromagnetic", "kind_of_order_is_decided_in_this_method": true, "net_moment_μB_per_formula_unit": 0.0, "formation_energy_with_spin_orbit_eV_per_atom": -2.103, "band_gap_with_spin_orbit_eV": 1.48, "dimensions_of_bonding": 3, "is_polar": false, "nearest_neighbours_Å": {"Os–O": 2.01, "Ca–O": 2.35, "K–O": 2.64}, "neighbours": {"K1": "6 O (4 at 2.64 and 2 at 2.91 Å)", "K2": "6 O (4 at 2.65 and 2 at 2.89 Å)", "Ca": "6 O (4 at 2.35 and 2 at 2.36 Å) [CaO₆ octahedron, angles 73 to 99°]", "Os": "6 O at 2.01 Å [OsO₆ octahedron]", "O1": "1 Os at 2.01 Å, 2 Ca at 2.36 Å and 3 K (2 at 2.65 and 1 at 2.91 Å)", "O2": "1 Os at 2.01 Å, 2 Ca at 2.35 Å and 3 K (1 at 2.64, 1 at 2.65 and 1 at 2.89 Å)"}, "shortest_distances_of_other_pairs_Å": {"K–K": 3.32, "Ca–Ca": 3.34, "Ca–Os": 3.34, "K–Ca": 3.59, "K–Os": 3.59}, "lowest_mixture_of_other_formulas": [{"formula": "K4OsO5", "space_group": "P-1", "share_of_atoms": 0.556, "formation_energy_eV_per_atom": -1.57, "structure_is_by_analogy": true}, {"formula": "CaO", "space_group": "Fm-3m", "share_of_atoms": 0.333, "formation_energy_eV_per_atom": -3.219, "structure_is_from": "the Materials Project"}, {"formula": "K2OsO4", "space_group": "Amm2", "share_of_atoms": 0.097, "formation_energy_eV_per_atom": -1.574, "structure_is_from": "our own calculations"}, {"formula": "Os", "share_of_atoms": 0.014}], "energy_above_that_mixture_meV_per_atom": -4}, "notes_on_the_results": {"notes": ["Through its 6 O, Ca shares edges with 3 Ca and 3 Os. Through its 6 O, Os shares edges with 6 Ca. That count leaves out K.", "Without a U, the gap in r²SCAN of a compound with moments on an open d shell can be several times too narrow."]}, "run_times": {"relaxation_and_ground_state": ["The learned potential PET-MAD, first guess at the structure, which DFT may not use (12 atoms): 9 s on 4 vCPUs (AMD EPYC).", "r²SCAN single point, 5 runs: from 10 s (12 atoms, 60 k-points, light settings) to 26 s (24 atoms, 30 k-points, spin-polarised, light settings) on 4 vCPUs (Intel Xeon), summing to 85 s.", "r²SCAN single point, 7 runs (spin-polarised): from 10 s (24 atoms, 32 k-points, light settings) to 29 s (24 atoms, 120 k-points) on 16 vCPUs (Intel Xeon), summing to 2.1 min.", "r²SCAN relaxation (12 atoms, 60 k-points, spin-polarised, 5 steps): 11 s on 16 vCPUs (Intel Xeon).", "r²SCAN single point with band energies, 4 runs (24 atoms, spin-polarised): from 19 s (24 k-points, bands at 10 k-points) to 86 s (120 k-points, bands at 79 k-points) on 16 vCPUs (Intel Xeon), summing to 3.5 min.", "r²SCAN+SOC single point with band energies, 2 runs (24 atoms, 24 k-points): 44 s (bands at 10 k-points) and 66 s (with a search for the band edges over many further k-points) on 16 vCPUs (Intel Xeon).", "Together these used 2.1 vCPU-hours."]}}